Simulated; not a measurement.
{"formula": "NaAuF4", "space_group": "I4/mcm", "property": "dielectric response", "method": {"name": "r²SCAN perturbation theory, at 0 K", "program": "dft", "known_error": "In our tests against measurements, in r²SCAN, electronic permittivities under 5, in transition metals' compounds, were typically 10% off (4 crystals), and static ones under 20 were 4% off (85, mostly measured at room temperature)."}, "notes": ["The indices and the reflectance, at normal incidence, hold well below the gap and above the vibrations, and the polarisability is by Clausius and Mossotti's relation. A single permittivity is a mean over directions, and the single index and the reflectance follow from the mean electronic permittivity. The principal indices are listed lowest first, and the birefringence is their spread.", "Tensors have x along a and y in the plane of a and b, and a Born tensor is that of the atom at its site's listed position, with a row for each direction of the field.", "The listed frequencies are harmonic, at Γ and transverse, with each degenerate set given once. Stability away from Γ wasn't calculated.", "The values leave out spin–orbit coupling.", "The remaining notes are on the crystal's structure and ground state.", "In our tests on compounds of Rh, Ir, Pd, Pt or Au with oxygen or a halogen, the gap in r²SCAN was typically 30 to 50% narrower than HSE06's, which may itself be too wide."], "caution": "The crystal's structure or ground state is in some doubt; see the notes after the results.", "structure": {"cell": {"a": 5.614, "c": 10.438}, "sites": [["Na", "4a", 0, 0, 0.25], ["Au", "4d", 0, 0.5, 0], ["F", "16l", 0.1736, 0.6736, 0.1305]], "relaxed_in": "r²SCAN", "starting_structure": "a measured one from the Crystallography Open Database"}, "values": {"static_permittivity": 4.89, "electronic_permittivity": 2.48, "ionic_permittivity": 2.41, "refractive_index": 1.57, "principal_refractive_indices": [1.559, 1.559, 1.605], "birefringence": 0.046, "reflectance_below_the_gap": 0.05, "electronic_polarisability_Å3_per_formula_unit": 6.48, "static_permittivity_tensor": [[4.75, 0, 0], [0, 4.75, 0], [0, 0, 5.18]], "electronic_permittivity_tensor": [[2.43, 0, 0], [0, 2.43, 0], [0, 0, 2.58]], "born_charges_e": [{"site": "Na", "mean": 1.23, "tensor": [[1.15, 0, 0], [0, 1.15, 0], [0, 0, 1.37]]}, {"site": "Au", "mean": 2.25, "tensor": [[2.17, 0.73, 0], [0.73, 2.17, 0], [0, 0, 2.42]]}, {"site": "F", "mean": -0.87, "tensor": [[-0.83, -0.32, -0.38], [-0.32, -0.83, -0.38], [-0.34, -0.34, -0.95]]}], "infrared_active_frequencies_cm-1": [93, 147, 169, 243, 248, 269, 569, 575], "permittivity_that_each_adds": [0.21, 0.68, 0.68, 0.04, 0.34, 0.1, 0.21, 0.14], "other_optical_frequencies_cm-1": [59, 113, 115, 149, 151, 174, 191, 212, 220, 233, 268, 271, 550, 569, 572, 579], "highest_polar_longitudinal_frequency_cm-1": 626}, "ground_state": {"method": "r²SCAN", "program": "dft", "energy_above_hull_meV_per_atom": 0, "magnetic_order": "none"}, "notes_on_the_results": {"notes": ["Of the 2.41 that the ions add to the mean permittivity, 0.68 comes from the vibration at 147 cm⁻¹ (kinetic energy 86% Na and 12% Au), 0.68 from that at 169 cm⁻¹ (92% Na) and 0.34 from that at 248 cm⁻¹ (85% F and 13% Au). The lowest vibration that adds 0.1 or more is at 93 cm⁻¹ (82% Au and 17% F), and adds 0.21. The polar vibrations' mean frequency, weighted by what each adds and taken over inverse squares, is 165 cm⁻¹.", "The lowest optical vibration's kinetic energy is 75% Au and 25% F, and the highest one's 100% F.", "The structure's symmetry forbids piezoelectricity.", "The remaining notes are on the crystal's structure and ground state.", "Learned potentials relaxed some other structures of this formula and put them higher, and DFT didn't calculate them, so one may still be lower."]}, "run_times": {"this_property": ["r²SCAN DFPT Γ-point phonons, permittivity and Born charges with their ground state (12 atoms, 5×5×5 k-mesh, further k-points of its own for the field's response): 36 s on 16 vCPUs (Intel Xeon)."]}}